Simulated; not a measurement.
{"formula": "Dy(H2PO2)3", "space_group": "C2/m", "property": "electric field gradients and quadrupole couplings", "method": {"name": "r²SCAN+rVV10", "program": "our DFT code", "known_error": "In our tests on 74 crystals, 83 quadrupole couplings of various elements lay typically 10% from the measured ones, and within 25% four times in five, though small ones can be far off."}, "notes": ["The gradients are for atoms at rest. Vzz is the tensor's principal value of largest size. A coupling is the size of eQVzz/h, for the isotope's tabulated quadrupole moment Q (Stone, IAEA, INDC(NDS)-0833, 2021). A site's number counts its element's sites in the structure's order.", "Our tests had no ²H. Where water or a CH₃, NH₃ or NH₄ group turns, a measured coupling is an average, and can be far smaller.", "Any hyperfine field from the 4f moments of Dy is left out.", "The remaining notes are on the crystal's structure and ground state.", "Dy is calculated as trivalent, with its 4f electrons held in the core, so their moment and levels are left out. Its PAW file is pslibrary's, regenerated with an added f projector that was set by agreement with VASP.", "The gap in r²SCAN+rVV10 is usually too narrow, but the 4f levels that are left out, above all Pr's and Tb's, can really lie inside a wide gap, and make the real one narrower still."], "caution": "Some of these results are doubtful; see the notes after them.", "values": {"sites": {"Dy1": {"Vzz_1e21_V_per_m2": null}, "Dy2": {"Vzz_1e21_V_per_m2": null}, "H1": {"Vzz_1e21_V_per_m2": 1.65, "asymmetry": 0.0, "isotope": "2H", "quadrupole_coupling_size_MHz": 0.114, "highest_NQR_line_MHz": 0.086}, "H2": {"Vzz_1e21_V_per_m2": 1.65, "asymmetry": 0.0, "isotope": "2H", "quadrupole_coupling_size_MHz": 0.114, "highest_NQR_line_MHz": 0.086}, "H3": {"Vzz_1e21_V_per_m2": 1.66, "asymmetry": 0.02, "isotope": "2H", "quadrupole_coupling_size_MHz": 0.115, "highest_NQR_line_MHz": 0.086}, "H4": {"Vzz_1e21_V_per_m2": 1.64, "asymmetry": 0.02, "isotope": "2H", "quadrupole_coupling_size_MHz": 0.113, "highest_NQR_line_MHz": 0.085}, "H5": {"Vzz_1e21_V_per_m2": 1.61, "asymmetry": 0.02, "isotope": "2H", "quadrupole_coupling_size_MHz": 0.111, "highest_NQR_line_MHz": 0.084}, "P1": {"Vzz_1e21_V_per_m2": -2.21, "asymmetry": 0.47}, "P2": {"Vzz_1e21_V_per_m2": -1.91, "asymmetry": 0.3}, "P3": {"Vzz_1e21_V_per_m2": -1.75, "asymmetry": 0.35}, "O1": {"Vzz_1e21_V_per_m2": 7.98, "asymmetry": 0.23, "Vzz_axis": "towards a neighbouring P", "isotope": "17O", "quadrupole_coupling_size_MHz": 4.94, "highest_NQR_line_MHz": 1.47}, "O2": {"Vzz_1e21_V_per_m2": 7.98, "asymmetry": 0.2, "Vzz_axis": "towards a neighbouring P", "isotope": "17O", "quadrupole_coupling_size_MHz": 4.94, "highest_NQR_line_MHz": 1.47}, "O3": {"Vzz_1e21_V_per_m2": 8.17, "asymmetry": 0.09, "Vzz_axis": "towards a neighbouring P", "isotope": "17O", "quadrupole_coupling_size_MHz": 5.06, "highest_NQR_line_MHz": 1.52}, "O4": {"Vzz_1e21_V_per_m2": 8.03, "asymmetry": 0.16, "Vzz_axis": "towards a neighbouring P", "isotope": "17O", "quadrupole_coupling_size_MHz": 4.97, "highest_NQR_line_MHz": 1.48}}}, "structure": {"cell": {"a": 13.755, "b": 5.733, "c": 11.86, "beta": 121.88}, "sites": [["Dy", "2a", 0, 0, 0], ["Dy", "2c", 0, 0, 0.5], ["H", "4i", 0.2029, 0, 0.3887], ["H", "4i", 0.2829, 0, 0.2664], ["H", "4i", 0.3238, 0, 0.6464], ["H", "4i", 0.5152, 0, 0.7668], ["H", "8j", 0.2384, 0.1941, 0.8739], ["P", "4i", 0.1694, 0, 0.8566], ["P", "4i", 0.3093, 0, 0.3985], ["P", "4i", 0.4178, 0, 0.7779], ["O", "4i", 0.0657, 0, 0.7168], ["O", "4i", 0.1459, 0, 0.9679], ["O", "8j", 0.0847, 0.2762, 0.1562], ["O", "8j", 0.1287, 0.2755, 0.5353]], "relaxed_in": "r²SCAN+rVV10", "starting_structure": "a calculated one from the Materials Project"}, "ground_state": {"method": "r²SCAN+rVV10", "program": "our DFT code", "energy_above_hull_meV_per_atom": 75, "magnetic_order_without_4f_moments": "none"}, "notes_on_the_results": {"notes": ["In 10²¹ V/m², Vzz comes out as +7.54 (asymmetry 0.50) at Dy1 and +6.29 (asymmetry 0.47) at Dy2. That isn't given as a value, since the 4f electrons are frozen as a round shell, which leaves out their own gradient.", "By Löwdin's projections, O2's p orbital along the axis of Vzz holds 1.55 electrons, and the two across it 1.77 each on average; O3's p orbital along the axis of Vzz holds 1.55 electrons, and the two across it 1.78 each on average; O4's p orbital along the axis of Vzz holds 1.55 electrons, and the two across it 1.78 each on average. These counts move charge from anions to cations, so they compare only between sites with like neighbours, and to about 0.03 electron. In our tests such counts followed large changes of a gradient, but not always those of about 10%."]}, "run_times": {"this_property": ["Our DFT code, r²SCAN+rVV10 single point with electric field gradients (32 atoms, 120 k-points): 17 s on 16 vCPUs (AMD EPYC).", "Our DFT code, r²SCAN+rVV10 single point (32 atoms, 120 k-points): 23 s on 16 vCPUs (AMD EPYC).", "Together these used 11 vCPU-minutes."]}}